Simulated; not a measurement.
{"formula": "Cr4N", "space_group": "I4_1md", "property": "altermagnetism and spin splitting", "method": {"name": "r²SCAN", "program": "The DFT code and BoltzTraP2 26.3.1", "known_error": "Its classing of a given order agreed with a second analysis for all 137 antiferromagnets in our tests, and r²SCAN overstated the largest splitting by 40% in the one metal that we set against photoemission (Yang et al., arXiv:2405.12575)."}, "notes": ["The remaining notes are on the crystal's structure and ground state.", "r²SCAN can give a metal moments that are too large, or that the real one lacks, and can choose the wrong order.", "r²SCAN's large moments on Cr made several metals' volumes over 5% too large in our tests.", "r²SCAN puts the magnetic metals Cr, Fe and Co too low in energy beside many of their compounds, so this crystal's energy above the hull may be too high."], "structure": {"cell": {"a": 6.504, "c": 5.725}, "sites": [["Cr", "8b", 0, 0.2047, 0], ["Cr", "8b", 0, 0.2219, 0.5002], ["N", "4a", 0, 0, 0.7519]], "relaxed_in": "r²SCAN", "starting_structure": "a calculated one from the Alexandria database"}, "values": {"is_altermagnet": true, "largest_spin_moment_within_a_sphere_μB": 2.58, "wave_type": "d", "mean_splitting_in_the_top_1_eV_of_filled_states_eV": 0.165, "mean_splitting_in_the_bottom_1_eV_of_empty_states_eV": 0.21, "largest_splitting_in_those_filled_states_eV": 0.746, "largest_spin_polarisation_of_a_current_percent": 61, "is_clearly_below_other_sorts_of_order": null, "best_other_order_less_best_altermagnet_meV_per_magnetic_atom": 104}, "ground_state": {"method": "r²SCAN", "program": "dft", "energy_above_hull_meV_per_atom": 171, "magnetic_order": "antiferromagnetic"}, "notes_on_the_results": {"notes": ["In the calculated order, spins are opposed in all of the Cr1–Cr2 pairs at 2.66 Å and in all of the Cr2–Cr2 pairs at 2.72 Å. An element's sites are numbered as they come in the structure. The real crystal's pattern can be another.", "It is an altermagnet, of d-wave type. No translation or inversion takes one spin's atoms to the other's, but a fourfold screw rotation does. So the two spins' bands are split, with a sign that changes across two surfaces through Γ. Of the orders that were searched, the best that isn't an altermagnet lies 121 meV per Cr higher. An order that alternates from cell to cell is no altermagnet. For each of the 3 distinct ways to double the cell, the one that is most like this order was also run, with no atom moved from this order's own relaxed structure. The lowest of those, which alternates across the (101) planes, lies 104 meV per Cr higher. The energy that is given for the best other order counts the lowest of the doubled cells too.", "The splittings leave out spin–orbit coupling, and are between each band and the same band of the other spin at its k-point. A mean splitting is over a mesh of 1,009 k-points that is skewed to keep off the planes where symmetry allows no splitting. The largest splitting found in the top 1 eV of the filled states is 0.75 eV, between −0.10 and +0.65 eV from the Fermi level, at a point near k = (0.39, 0, 0.29). Bands are paired in order of energy, which understates a splitting where they cross. By BoltzTraP2, at 300 K and with one relaxation time for both spins, a current is polarised by up to 61%, one way along [0 1 0] and the other way along [1 0 0]. Here k is in the reciprocal axes of the conventional cell.", "The remaining notes are on the crystal's structure and ground state.", "The crystal's relaxation began in space group Fdd2 with 10 atoms in the primitive cell, and ended within 0.03 Å of the higher symmetry of space group I4_1md."]}, "run_times": {"this_property": ["r²SCAN single point with band energies (10 atoms, 9×9×9 k-mesh, bands at 504 k-points, spin-polarised): 46 s on 16 vCPUs (AMD EPYC).", "BoltzTraP2, band interpolation and Boltzmann transport for one spin (10 atoms, 7 bands, 280 irreducible k-points): 2 s on 16 vCPUs (AMD EPYC).", "r²SCAN single point (10 atoms, 360 k-points, spin-polarised): 39 s on 4 vCPUs (AMD EPYC).", "r²SCAN single point, 3 runs (20 atoms, 180 k-points, spin-polarised): 23 to 31 s each on 16 vCPUs (AMD EPYC), summing to 77 s.", "Together these used 36 vCPU-minutes."]}}